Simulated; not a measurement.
{"formula": "AcSbOSe2", "space_group": "P4/nmm", "property": "orbital make-up of the electronic states", "method": {"name": "r²SCAN+rVV10, with Löwdin's projections of the states", "program": "our DFT code", "known_error": "In our tests on 61 crystals, our DFT code and VASP agreed within 0.05 eV on a centre and 1 point on a share nine times in ten, but another choice of orbitals often changes a share by 10 to 60% of itself, and typically moves a centre by 0.1 eV, or by 0.3 for an early metal's d and 0.7 for a metal's p."}, "notes": ["Our DFT code projects the states on free atoms' orbitals, made orthogonal by Löwdin's method, and our own script averages over energy, so counts and shares are approximate.", "A shell's centre is the mean energy of the middle 80% of its filled states, over all its element's atoms, and its marks are the means around their 10% and 90% points. Its count includes its share of the bonds, so a formally empty shell has one too.", "What a shell has below the lowest energy that is counted, as in the 2s bands of N, O and F, is left out, so its count can be short.", "Energies are from the valence-band top, and states are counted down to −12 eV, or −17 for Sb 5s. A shell may have gaps between its marks, so its centre is a mean and needn't be a level. Weight in a distant band can pull a mark far out, and the centre too.", "The shares of the highest filled and the lowest empty state are means over any states that are degenerate with them. Those within 0.3 eV can differ, since a flatter band nearby can outweigh that state.", "The rest of the states lies in shells that aren't named, such as most elements' outer s, or in no orbital, as between the atoms. Most metals' empty p shells aren't projected on, so their neighbours' counts and shares take in part of that weight.", "The d shell of Ac is wide enough to take in part of the neighbours' states, so its weight in the filled states can be too high.", "The f shell of Ac is empty in the free atom, so its count is mixed in from other states, and its weight in the filled states depends much on the projection.", "These states are calculated without spin–orbit coupling, which would split Sb 5p and Se 4p, and could mix or swap the make-up of the band edges.", "The remaining notes are on the crystal's structure and ground state.", "With spin–orbit coupling a gap in r²SCAN+rVV10 is usually too narrow, so it needn't be nearer the real one than the gap without."], "caution": "The crystal's structure or ground state is in some doubt; see the notes after the results.", "values": {"filled_shells": {"Ac 6d": {"electrons_per_atom": 1.2, "centre_eV": -2.92, "lower_mark_eV": -4.0, "upper_mark_eV": -1.7}, "Ac 5f": {"electrons_per_atom": 0.4, "centre_eV": -2.28, "lower_mark_eV": -3.7, "upper_mark_eV": -1.1}, "Sb 5s": {"electrons_per_atom": 1.9, "centre_eV": -8.84, "lower_mark_eV": -13.2, "upper_mark_eV": -2.4}, "Sb 5p": {"electrons_per_atom": 2.2, "centre_eV": -3.55, "lower_mark_eV": -4.9, "upper_mark_eV": -1.6}, "O 2p": {"electrons_per_atom": 4.6, "centre_eV": -2.56, "lower_mark_eV": -3.5, "upper_mark_eV": -1.5}, "Se 4p": {"electrons_per_atom": 4.5, "centre_eV": -2.36, "lower_mark_eV": -4.9, "upper_mark_eV": -0.9}}, "shares_within_0.3_eV_of_the_valence_band_top_percent": {"Se 4p": 53, "Sb 5p": 22, "Sb 5s": 17, "Ac 5f": 1, "O 2p": 1, "Ac 6d": 1, "the rest": 5}, "shares_within_0.3_eV_of_the_conduction_band_bottom_percent": {"Sb 5p": 62, "Se 4p": 19, "Sb 5s": 3, "Ac 6d": 1, "O 2p": 1, "Ac 5f": 1, "the rest": 12}, "shares_of_the_highest_filled_state_percent": {"Se 4p": 67, "Sb 5s": 24, "Sb 5p": 5, "Ac 5f": 1, "O 2p": 1, "the rest": 2}, "shares_of_the_lowest_empty_state_percent": {"Sb 5p": 69, "Se 4p": 9, "O 2p": 2, "Ac 6d": 1, "Ac 5f": 1, "the rest": 18}}, "structure": {"origin_choice": 2, "cell": {"a": 4.153, "c": 14.542}, "sites": [["Ac", "2c", 0.25, 0.25, 0.0905], ["Sb", "2c", 0.25, 0.25, 0.6279], ["O", "2a", 0.75, 0.25, 0], ["Se", "2c", 0.25, 0.25, 0.3911], ["Se", "2c", 0.25, 0.25, 0.8015]], "relaxed_in": "r²SCAN+rVV10", "starting_structure": "a calculated one from the Alexandria database"}, "ground_state": {"method": "r²SCAN+rVV10", "program": "our DFT code", "energy_above_hull_meV_per_atom": 0, "magnetic_order": "none"}, "notes_on_the_results": {"notes": ["The remaining notes are on the crystal's structure and ground state.", "In r²SCAN+rVV10, a gap as narrow as this crystal's is often half the real one, or less."]}, "run_times": {"this_property": ["Our DFT code, r²SCAN+rVV10 single point with density of states (10 atoms, 147 k-points, 784-point k-mesh for the density of states): 43 s on 16 vCPUs (Intel Xeon)."]}}